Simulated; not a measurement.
{"film": "RuSi", "face": "CsCl-type RuSi(110)", "precursor": "Ru(dmbd)(CO)3", "co_reactants": ["SiH2Cl2"], "abbreviations": {"dmbd": "2,3-dimethylbutadiene, C6H10"}, "about": "A calculated cycle of thermal atomic layer deposition (ALD), in growth on one face of the film itself, so it says nothing of nucleation on another material. Its values are calculated, and use a measurement only where they say so. The precursor and the process may never have been tried, and volatility wasn't calculated. * marks an adsorbed species, (g) a gas and (s) a solid. Formulas show which atoms are joined, and no multiple bonds.", "caveat": "In rev-vdW-DF2's tests of this slab with Cl, CO and an adatom, a finer k-mesh than the energies' moved an energy of adsorption by up to 0.03 eV (1.5%), a wider cell (where the site was the same) by 0.02 eV (1.1%), and more held layers by 0.04 eV (2.2%), where the percentages are of those energies' mean size. The film is taken to be this form of the crystal, though it may grow in another, or be amorphous.", "series": ["Thermal ALD on CsCl-type RuSi(110) with SiH2Cl2, in which the metal's precursor changes", "Thermal ALD on CsCl-type RuSi(110) from Ru(dmbd)(CO)3, in which the co-reactant changes", "Thermal ALD from Ru(dmbd)(CO)3 and SiH2Cl2, in which the film or its face changes"], "conditions": "Ru(dmbd)(CO)3 at 10 Pa for 2 s, then SiH2Cl2 at 100 Pa for 10 s, each followed by 5 s in vacuum.", "method": {"slab": "The slab was cut from the crystal at rev-vdW-DF2's lattice (a = 2.931 Å), and is 6.3 Å thick, with its lowest 50% of atoms held and Ru and Si outermost. In rev-vdW-DF2 it had the lowest surface energy of 8 endings of 5 low-index faces that aren't polar, each in its smallest cell, at chemical potentials midway between those of the film's equilibria with its two neighbouring solids.", "dft": "Plane-wave PAW DFT in our DFT code. Each adsorbed fragment and each step was calculated alone on a slab about 11 to 14 Å wide. Learned potentials proposed poses and paths, and rev-vdW-DF2 gave the structures and the adsorbates' harmonic vibrations. r²SCAN+rVV10, optB88-vdW and RPBE are single points on those. optB88-vdW is close kin to rev-vdW-DF2, so their agreement shows little. RPBE has no dispersion, and can leave a molecule unbound on those structures, which acts as a false barrier to its landing, so its kinetics means little for bulky precursors.", "network": "The steps were listed by rule: the loss of each ligand, the scissions of small fragments, chosen transfers of H and of ligands, and the ways to volatile products. A step outside that list may be faster. A metal complex or silane that any of our cycles doses is taken only in the pose in which it lands, even where a step makes it on the face. Some have a form that is lower by 0.2 to about 2 eV, so such a step can be far too slow. A larger ligand breaks down only by the one or two routes that a rough search with the learned potential PET-MAD found easiest, and takes H in one order. That choice matters: for one Ru precursor, adding other cycles' carbon fragments cut the growth 7 to 600 times, and the precursor's own deposition thousands of times.", "rates": "Harmonic transition-state theory, on the adsorbates' own modes less a saddle's lowest, with those under 50 cm⁻¹ raised to that, and ideal gases with their full entropy. There's no tunnelling, and equivalent paths count once. Diffusion and a molecule's landing in its adsorbed state are assumed to have no barrier. An atom joins or leaves a solid, with no barrier, as a bare adatom. On a flat face a lone one usually lies well above the solid, so the last ligand may leave more easily at a real step or island. A metal atom can also do so with one of the face's O, as at a kink, and in a further run with one halogen. Either can give etching, which may or may not be real. Where DFT's layers of a compound film's own elements, or of Al or Zn, gather into islands, atoms also pass straight between those and the solids, which can speed etching as well as growth, though a step's values are a lone adatom's. Other atoms first have to leave theirs.", "simulation": "Our own mean-field rate equations, with 15 sites a nm² and nothing fitted to measurements, ran from the clean face for up to 100 cycles. Residues can go on building up for thousands, so even a growth that isn't marked as still changing may later fall, or stop. By-products never return, one with a metal, Si or B but no C or H leaves no faster than its vapour pressure in that functional allows (where it isn't also a reactant, and the calculated solids and 100 Pa of O2 can make it up; RPBE's is often many powers of ten above the others', and can give false etching), and the face keeps its structure. In a cycle, residues stay on top and block the face, and a solid that their chemical potentials favour is only noted. The precursor was also run by itself, on the steps that all its cycles on this face share, and once more with its metal's carbides, nitrides, oxides and phosphides free to grow and one atomic layer of the film within reach. Any carbon of its own can also become graphite, with no barrier, in a third such run, and in no other. In those three its own O, and its N except on a nitride, are crowded as its other fragments are. No other solid has a surface of its own, so the model can miss the growth of an oxide that ends a real window. The cycles ended sooner only where they repeated exactly, or were very slow to integrate. Any others are marked as still changing if their deposit varied by over 5% plus 0.005 atoms a nm² in the last 30, unless they swing. A swing's mean can depend on the time steps. The metal and each calculated compound of the film's two elements can grow, with no barrier to nucleation or to mixing, though a bare metal atom reaches a compound only through its pure solid, and one atomic layer of the earlier film can react in each cycle, or in the whole of a reactant's run by itself. Many windows rest on that depth. Si or B that nothing takes up stays adsorbed, so its dose limits itself by assumption. Bare foreign adatoms that are under 1e-20 a site name no solid, unless the face also holds islands of them, or bare carbon chains. A gas whose solids weren't calculated is assumed to have another halide's vapour pressure: RuCl3 takes RuI3's. In rev-vdW-DF2 at 300 °C, 37 pairs of one metal's like chlorides, bromides and iodides, of which at least one was under 100 Pa, differed by a mean 0.8 powers of ten (6% of the free energy of vaporisation), and Mo's and Rh's fluorides by up to 4.", "crowding": "A fragment's binding weakens as in DFT's layers of it, or of one with the same two or more atoms other than H, and steeply beyond the densest, which a small cell can make too sharp for a large ligand. Any other, and NH3, is raised by the layer's spreading pressure times its van der Waals footprint, and if it's volatile by at most its binding. Any attraction in DFT's layers is left out, unless single atoms gather into islands. A gas with a calculated vapour pressure counts as volatile above 1e-4 Pa, a sharp switch that can itself start or stop the growth. Only this cycle's own layers lend their curves, so another cycle on this face may crowd the same fragment differently. A molecule that may lie on top of the layer takes almost no room, so one that evaporates slowly can pile up past a layer. A metal complex's saddle is raised as its reactants are, and any other by the mean of its two sides. There are no hydrogen bonds between unlike species, so NH3 and H2O are hindered too much. In 5678 of our rev-vdW-DF2 calculations of a fragment or a saddle in a layer of another, made after this rule was chosen, the mean rise was 0.52 eV, and 0.80 eV by this rule, whose mean error was 0.50 eV (77% of the rises' mean size). 40% of those layers were of O, CO, Cl or F, and 75% on pure metals. A full layer can jam, since a step's products need their whole size in it, which can give a false lack of growth. Growth can be very sensitive to those sizes: making one residue 7% smaller cut one cycle's a hundredfold, and giving fragments that differ only in H their own sizes, in place of one, moved some onsets by over 200 K, in several functionals alike. The model also assumes that H crowds only H, that bare metal atoms crowd only each other, that a co-reactant's own O, N, halogen, Si, B, Al or Zn species crowd only each other (but for O beside a halide or oxide precursor), and that all the rest crowd each other. In DFT's layers those groups do crowd each other. The assumption stands in for a real layer's defects and for reactions on top of it, so the groups' amounts can add up to more than a real face holds. One further run has a single group. Where a layer was calculated in two cells, and its lone fragment binds more strongly in the wider one than in the narrower, that gain is left out, as is any smaller repulsion."}, "checks_against_measurements": ["This model missed our pass mark against published processes (70% of each outcome right, and temperatures within 50 K, better than guessing their median and 75% in order). So did an earlier version, whose cases guided its changes. It ran at its own doses, on flat faces, and is fitted to no case, but wasn't built blind to any. Growth counted, self-limited or not, at any temperature that the paper tried, unless one foreign solid stayed favoured. The figures are rev-vdW-DF2's. Its new cases are too few for a pass. Of 6 processes that grew the metal, it grew it in 3, but all of those are just old cases with one more dose. In 6 that grew an oxide or a nitride, it grew no metal, but nothing else either. For 7 precursors, its temperatures of decomposition were a mean 219 K from the published ones (42% of the absolute temperature; +162 K with its sign), or 120 K (23%; +40 K) if their carbon can become graphite, against 85 K for guessing their median. Many of the published ones are only upper bounds, and one is disputed. On the old cases, which are no test of the changes, it grew the metal in 19 of the 24 that did (RPBE in 4, and rev-vdW-DF2 in 2 if every adsorbate crowds every other), and wrongly in 3 of the 11 that didn't. It was off by 78 K (16%; +58 K) in 18 lowest reported temperatures of growth, against 47 K for guessing, and by 267 K (50%; +255 K) in 8 of decomposition, or 126 K (24%; +37 K) with graphite, against 86 K. Temperatures outside 50 to 650 °C count as those ends, and without graphite 9 of the 15 precursors didn't decompose below 650 °C. Most of the processes that grew the metal burn the ligands of Ru, Rh or Ir, and none confirms the model's growth from a chloride, or of a silicide or an aluminide.", "Against the tabulated enthalpies of 26 whole reactions of 12 precursors (halides, carbonyls and RuO₄), for each molecule of precursor, the mean absolute error was 1.57 eV (47% of the mean size) in rev-vdW-DF2, 1.59 (47%) in r²SCAN+rVV10, 1.94 (57%) in optB88-vdW and 1.76 (52%) in RPBE. Every one was too far uphill in every method, so the methods' spread doesn't show this error. VASP repeated three of them in all but RPBE, and was a further 0.05 to 0.36 eV uphill (2% to 13% of the error). In rev-vdW-DF2, 93 differences between them of over 0.3 eV (5.1 on average) were 15% off, and 95% had the right sign. So rev-vdW-DF2 missed our pass mark (0.5 eV and 15%). For 3 that burn two precursors' ligands, the mean absolute error was 5.53 eV (8.9% of the mean size) in rev-vdW-DF2, 4.46 (7.1%) in r²SCAN+rVV10, 5.67 (9.1%) in optB88-vdW and 4.88 (7.8%) in RPBE. So rev-vdW-DF2 missed our pass mark (the same).", "Against 15 barriers of small molecules on Ru, Rh, Ir and NiAl, derived from measurements (three are those of functionals that match molecular beams, one of them RPBE), the mean absolute error was 0.41 eV (46% of the mean size) in rev-vdW-DF2, 0.50 (55%) in r²SCAN+rVV10, 0.35 (39%) in optB88-vdW and 0.16 (18%) in RPBE. On average rev-vdW-DF2 put the 7 from the gas 0.56 eV (77%) too low, the 5 splittings on the surface 0.29 eV (31%) too low and the 3 recombinations 0.28 eV (22%) too high. In rev-vdW-DF2, 29 differences between them of over 0.2 eV (0.87 on average) were 58% off, and 86% had the right sign. So rev-vdW-DF2 missed our pass mark (0.2 eV and 25%, with differences under 50% off and 85% right in sign). RPBE met it. Trends between faces are barely tested. No measured case had a halogen, a precursor or a large ligand, or was on Mo or a silicide.", "Against 9 binding energies of H, O and small molecules on Ru, Rh and Ir, derived from measurements, the mean absolute error was 0.33 eV (29% of the mean size) in rev-vdW-DF2, 0.49 (43%) in r²SCAN+rVV10, 0.33 (29%) in optB88-vdW and 0.29 (25%) in RPBE. In rev-vdW-DF2, all of them were too strong. RPBE's error is mostly that of NH₃ and two alkanes, which it binds too weakly or not at all. In rev-vdW-DF2, 7 differences between them of over 0.2 eV (0.61 on average) were 25% off, and 100% had the right sign. So rev-vdW-DF2 missed our pass mark (0.2 eV and 25%, with differences under 50% off and 85% right in sign). Trends between faces are barely tested. No measured case had a halogen, a precursor or a large ligand, or was on Mo or a compound."], "this_network": {"fragments": 91, "steps": {"with a saddle": 121, "with no saddle on their lowest proposed path": 1, "with an estimated top": 5, "dropped, since a fragment of theirs falls apart by itself": 1}, "layers": 17}, "how_steps_are_given": "Each functional's list is the reaction energy and the barrier (electronic, in eV), and log10 of the rate constant per second at 200, 300 and 400 °C. All are for the bare face, and count from reactants that lie apart, so crowding changes them. A rate is the constant times each reactant's coverage, and a landing's is for one site at its dose's pressure. The bonds and the prefactor are rev-vdW-DF2's, and the prefactor goes with the electronic barrier at 300 °C. The lists of fastest steps rank only scissions, chosen transfers and desorption, and not additions or most other reverse steps, which may be faster.", "cycle": {"simulation": "rev-vdW-DF2's at 375 °C", "outcome": "self-limited growth, off the film's composition, with solid C favoured", "its last cycle's balance for each Ru atom, to two figures, without traces but with side reactions, which an endless supply of gas can make huge": "Ru(dmbd)(CO)3(g) + 440000 SiH2Cl2(g) → 0.5 Ru2Si3(s) + 2.5 SiHCl3(g) + 1.6 CH3CCH(g) + 440000 SiCl2(g) + 0.16 C2H4(g) + 0.12 SiH3Cl(g) + 0.3 C2H2(g) + 3 CO(g) + 440000 H2(g) + 0.56 HCl(g)", "route": "One closed route along that cycle's net flows, for one unit of Ru2Si3. Others run beside it, so its net reaction needn't be the balance.", "net": {"reaction": "2 Ru(dmbd)(CO)3(g) + 9 SiH2Cl2(g) → Ru2Si3(s) + 6 SiHCl3(g) + 4 CH3CCH(g) + 6 CO(g) + 8 H2(g)", "electronic energy, and free energy at 200, 300 and 400 °C with each gas at 1 bar, in eV": {"rev-vdW-DF2": [9.64, 0.09, -1.62, -3.34], "r²SCAN+rVV10": [10.44, 0.89, -0.82, -2.54], "optB88-vdW": [9.85, 0.31, -1.41, -3.13], "RPBE": [8.78, -0.76, -2.48, -4.2]}, "agreement": "The functionals agree on the sign at 300 °C, where they differ by up to 1.66 eV, or 105% of its mean size.", "by_other_methods": {"about": "Enthalpy at 298 K, partly from measurement. The gases and the solid's free atoms are in each method, in Gaussians, with rev-vdW-DF2's vibrations. The atoms condense by their elements' measured enthalpies of sublimation (CRC Handbook, 2000), and a compound forms from its elements in rev-vdW-DF2. It has no spin–orbit coupling, whose lowering of a heavy atom would put deposition further downhill. No rate or simulation uses it. Against the tabulated enthalpies of 12 reductions of gaseous halides and oxides by H₂, the mean absolute error was 0.46 eV (20% of the mean size) in ωB97M-V, 0.55 (23%) in ωB97M(2) and 0.35 (15%) in CCSD(T). So ωB97M-V missed our pass mark (0.5 eV and 15%). On the 26 reactions by which the slabs' methods were checked, the mean absolute error was 0.72 eV (21% of the mean size) in ωB97M-V, 0.85 (25%) in ωB97M(2) and 0.32 (9.4%) in CCSD(T). On the 3 that burn ligands, the mean absolute error was 1.68 eV (2.7% of the mean size) in ωB97M-V, 1.68 (2.7%) in ωB97M(2) and 0.32 (2.1%) in CCSD(T) (on the 1 that gave a value). No scored case had Rh or Ir.", "enthalpy_at_25_°C_eV": {"CCSD(T)": 6.44, "ωB97M-V": 5.96, "ωB97M(2)": 7.69}}}, "doses": [{"dose": "Ru(dmbd)(CO)3", "sum": "2 Ru(dmbd)(CO)3(g) → 2 Ru(CH3C(CH)C(CH2)CH3)* + 6 CO(g) + H2(g)", "steps": [{"step": "Ru(dmbd)(CO)3(g) → Ru(dmbd)(CO)3*", "times": "2", "rev-vdW-DF2": [-0.8, 0.0, 3.7, 3.7, 3.6], "r²SCAN+rVV10": [-1.0, 0.0, 3.7, 3.7, 3.6], "optB88-vdW": [-0.89, 0.0, 3.7, 3.7, 3.6], "RPBE": [0.55, 0.55, -7.1, -6.0, -5.1]}, {"step": "Ru(dmbd)(CO)3* → Ru(dmbd)(CO)2* + CO*", "times": "2", "note": "Its top isn't a converged saddle, but is held where a learned potential's was.", "rev-vdW-DF2": [-2.07, 0.0, 13.0, 13.1, 13.1], "r²SCAN+rVV10": [-2.14, 0.0, 13.0, 13.1, 13.1], "optB88-vdW": [-1.94, 0.0, 13.0, 13.1, 13.1], "RPBE": [-1.48, 0.19, 8.8, 9.2, 9.4], "log10_prefactor": 13.1}, {"step": "Ru(dmbd)(CO)2* → Ru(dmbd)(CO)* + CO*", "times": "2", "rev-vdW-DF2": [-0.5, 0.12, 11.2, 11.4, 11.6], "r²SCAN+rVV10": [-0.56, 0.13, 11.1, 11.3, 11.5], "optB88-vdW": [-0.48, 0.11, 11.4, 11.6, 11.7], "RPBE": [-0.71, 0.17, 10.7, 11.0, 11.3], "bonds_at_the_saddle": "Ru–C 2.42 Å", "log10_prefactor": 12.5}, {"step": "Ru(dmbd)(CO)* → Ru(dmbd)* + CO*", "times": "2", "rev-vdW-DF2": [0.16, 0.6, 6.4, 7.5, 8.2], "r²SCAN+rVV10": [0.13, 0.64, 6.0, 7.1, 8.0], "optB88-vdW": [0.11, 0.56, 6.8, 7.8, 8.6], "RPBE": [0.12, 0.7, 5.3, 6.6, 7.5], "bonds_at_the_saddle": "Ru–C 2.58 Å", "log10_prefactor": 12.8}, {"step": "Ru(dmbd)* → Ru(CH3C(CH)C(CH2)CH3)* + H*", "times": "2", "rev-vdW-DF2": [0.6, 1.06, 3.3, 5.0, 6.2], "r²SCAN+rVV10": [0.66, 1.11, 2.7, 4.5, 5.8], "optB88-vdW": [0.72, 1.21, 1.7, 3.7, 5.1], "RPBE": [0.8, 1.26, 1.1, 3.2, 4.7], "bonds_at_the_saddle": "C–H 1.84 Å", "log10_prefactor": 14.3}, {"step": "CO* → CO(g)", "times": "6", "rev-vdW-DF2": [1.77, 1.77, -2.3, 0.8, 3.0], "r²SCAN+rVV10": [1.87, 1.87, -3.4, -0.1, 2.2], "optB88-vdW": [1.72, 1.72, -1.7, 1.3, 3.4], "RPBE": [1.4, 1.4, 1.7, 4.1, 5.7], "log10_prefactor": 16.4}, {"step": "2 H* → H2*", "rev-vdW-DF2": [0.1, 0.2, 10.9, 11.2, 11.5], "r²SCAN+rVV10": [0.07, 0.17, 11.2, 11.5, 11.7], "optB88-vdW": [0.12, 0.24, 10.4, 10.8, 11.2], "RPBE": [0.05, 0.16, 11.3, 11.6, 11.8], "bonds_at_the_saddle": "H–H 1.32 Å", "log10_prefactor": 12.9}, {"step": "H2* → H2(g)", "rev-vdW-DF2": [0.35, 0.35, 11.5, 12.1, 12.4], "r²SCAN+rVV10": [0.48, 0.48, 10.1, 10.9, 11.4], "optB88-vdW": [0.26, 0.26, 12.5, 12.8, 13.1], "RPBE": [0.13, 0.13, 13.0, 13.1, 13.1], "log10_prefactor": 15.1}]}, {"dose": "SiH2Cl2", "sum": "2 Ru(CH3C(CH)C(CH2)CH3)* + 9 SiH2Cl2(g) → Ru2Si3(s) + 6 SiHCl3(g) + 4 CH3CCH(g) + 7 H2(g)", "steps": [{"step": "Ru(CH3C(CH)C(CH2)CH3)* → Ru* + CH3C(CH)C(CH2)CH3*", "times": "2", "note": "Its top isn't a converged saddle, but is held where a learned potential's was.", "rev-vdW-DF2": [0.93, 1.76, -6.6, -3.3, -1.0], "r²SCAN+rVV10": [0.81, 1.77, -6.7, -3.4, -1.1], "optB88-vdW": [0.9, 1.56, -4.5, -1.6, 0.5], "RPBE": [1.2, 1.85, -7.6, -4.1, -1.7], "log10_prefactor": 12.2}, {"step": "CH3C(CH)C(CH2)CH3* → CH3C(C)C(CH2)CH3* + H*", "times": "2", "rev-vdW-DF2": [0.23, 0.61, 9.3, 10.2, 10.8], "r²SCAN+rVV10": [0.21, 0.59, 9.5, 10.3, 11.0], "optB88-vdW": [0.17, 0.65, 8.8, 9.8, 10.5], "RPBE": [0.29, 0.68, 8.5, 9.6, 10.3], "bonds_at_the_saddle": "C–H 1.62 Å", "log10_prefactor": 15.5}, {"step": "CH3C(C)C(CH2)CH3* → CH3C(C)C(CH)CH3* + H*", "times": "2", "rev-vdW-DF2": [0.3, 0.7, 7.1, 8.2, 9.0], "r²SCAN+rVV10": [0.19, 0.72, 7.0, 8.1, 8.9], "optB88-vdW": [0.49, 0.86, 5.4, 6.8, 7.9], "RPBE": [0.53, 0.74, 6.7, 7.9, 8.8], "bonds_at_the_saddle": "C–H 1.65 Å", "log10_prefactor": 14.4}, {"step": "CH3C(C)C(CH)CH3* → CH3C(C)C(C)CH3* + H*", "times": "2", "rev-vdW-DF2": [0.0, 0.35, 10.4, 10.9, 11.3], "r²SCAN+rVV10": [0.04, 0.4, 9.9, 10.5, 10.9], "optB88-vdW": [0.02, 0.4, 9.9, 10.5, 10.9], "RPBE": [0.04, 0.41, 9.8, 10.4, 10.9], "bonds_at_the_saddle": "C–H 1.65 Å", "log10_prefactor": 14.0}, {"step": "CH3C(C)C(C)CH3* → 2 CH3CC*", "times": "2", "rev-vdW-DF2": [0.95, 1.86, -4.9, -1.5, 0.9], "r²SCAN+rVV10": [0.96, 1.98, -6.2, -2.6, 0.0], "optB88-vdW": [0.97, 1.82, -4.4, -1.1, 1.2], "RPBE": [0.78, 1.8, -4.3, -1.0, 1.3], "bonds_at_the_saddle": "C–C 2.36 Å", "log10_prefactor": 14.9}, {"step": "SiH2Cl2(g) → SiH2Cl2*", "times": "9", "rev-vdW-DF2": [-1.69, 0.0, 4.9, 4.9, 4.8], "r²SCAN+rVV10": [-1.89, 0.0, 4.9, 4.9, 4.8], "optB88-vdW": [-1.51, 0.0, 4.9, 4.9, 4.8], "RPBE": [-0.79, 0.0, 4.9, 4.9, 4.8]}, {"step": "SiH2Cl2* → SiHCl2* + H*, with no saddle by assumption", "times": "9", "note": "Many starts of SiH2Cl2* fell apart as they relaxed on the learned potential PET-MAD, so the simulation lets it split and rejoin with no saddle, beside any path that has one. DFT didn't test that.", "reaction_energy_eV": {"rev-vdW-DF2": -0.05, "r²SCAN+rVV10": 0.0, "optB88-vdW": -0.08, "RPBE": -0.04}}, {"step": "SiHCl2* → SiHCl* + Cl*", "times": "3", "rev-vdW-DF2": [0.56, 0.73, 5.2, 6.5, 7.5], "r²SCAN+rVV10": [0.67, 0.78, 4.6, 6.1, 7.1], "optB88-vdW": [0.54, 0.79, 4.6, 6.1, 7.1], "RPBE": [0.67, 0.86, 3.9, 5.4, 6.5], "bonds_at_the_saddle": "Si–Cl 2.83 Å", "log10_prefactor": 13.0}, {"step": "SiHCl2* → SiCl2* + H*", "times": "6", "rev-vdW-DF2": [0.14, 0.44, 9.5, 10.2, 10.8], "r²SCAN+rVV10": [0.21, 0.55, 8.3, 9.2, 9.9], "optB88-vdW": [0.14, 0.46, 9.2, 10.0, 10.6], "RPBE": [0.17, 0.5, 8.9, 9.8, 10.4], "bonds_at_the_saddle": "Si–H 3.47 Å", "log10_prefactor": 14.1}, {"step": "SiHCl* → SiCl* + H*", "times": "3", "rev-vdW-DF2": [0.0, 10.5, 11.0, 11.3], "r²SCAN+rVV10": [-0.04, 10.4, 10.9, 11.3], "optB88-vdW": [0.09, 0.44, 9.3, 10.0, 10.5], "RPBE": [0.02, 0.37, 10.0, 10.6, 11.0], "bonds_at_the_saddle": "Si–H 3.38 Å", "log10_prefactor": 13.9}, {"step": "CH3CC* + H* → CH3CCH*", "times": "4", "rev-vdW-DF2": [-0.27, 0.64, 6.2, 7.3, 8.1], "r²SCAN+rVV10": [-0.22, 0.69, 5.5, 6.8, 7.7], "optB88-vdW": [-0.32, 0.67, 5.8, 7.0, 7.9], "RPBE": [0.62, 6.3, 7.4, 8.2], "bonds_at_the_saddle": "C–H 1.57 Å", "log10_prefactor": 12.9}, {"step": "CH3CCH* → CH3CCH(g)", "times": "4", "rev-vdW-DF2": [1.78, 1.78, -0.7, 2.5, 4.7], "r²SCAN+rVV10": [1.89, 1.89, -1.9, 1.5, 3.8], "optB88-vdW": [1.69, 1.69, 0.3, 3.3, 5.4], "RPBE": [0.84, 0.84, 9.3, 10.8, 11.7], "log10_prefactor": 18.2}, {"step": "SiCl* → Cl* + Si*", "times": "3", "rev-vdW-DF2": [0.71, 0.82, 3.9, 5.4, 6.5], "r²SCAN+rVV10": [0.86, 0.99, 2.1, 4.0, 5.2], "optB88-vdW": [0.72, 0.79, 4.2, 5.7, 6.7], "RPBE": [1.0, 1.05, 1.4, 3.4, 4.7], "bonds_at_the_saddle": "Si–Cl 2.49 Å", "log10_prefactor": 12.6}, {"step": "SiCl2* + Cl* → SiCl3*", "times": "6", "rev-vdW-DF2": [-0.38, 0.42, 7.9, 8.7, 9.3], "r²SCAN+rVV10": [-0.47, 0.43, 7.9, 8.7, 9.2], "optB88-vdW": [-0.44, 0.36, 8.6, 9.3, 9.7], "RPBE": [-0.43, 0.38, 8.4, 9.1, 9.6], "bonds_at_the_saddle": "Si–Cl 4.38 Å", "log10_prefactor": 12.4}, {"step": "SiCl3* + H* → SiHCl3*, with no saddle by assumption", "times": "6", "note": "Many starts of SiHCl3* fell apart as they relaxed on the learned potential PET-MAD, so the simulation lets it split and rejoin with no saddle, beside any path that has one. DFT didn't test that.", "reaction_energy_eV": {"rev-vdW-DF2": 1.3, "r²SCAN+rVV10": 1.28, "optB88-vdW": 1.22, "RPBE": 1.13}}, {"step": "SiHCl3* → SiHCl3(g)", "times": "6", "rev-vdW-DF2": [0.39, 0.39, 12.4, 13.0, 13.1], "r²SCAN+rVV10": [0.52, 0.52, 11.0, 11.8, 12.3], "optB88-vdW": [0.43, 0.43, 12.1, 12.7, 13.0], "RPBE": [-0.53, 0.0, 13.0, 13.1, 13.1], "log10_prefactor": 16.4}, {"step": "2 H* → H2*", "times": "7", "values": "as above"}, {"step": "H2* → H2(g)", "times": "7", "values": "as above"}, {"step": "Ru* → Ru(s)", "times": "2", "reaction_energy_eV": {"rev-vdW-DF2": -1.86, "r²SCAN+rVV10": -1.65, "optB88-vdW": -1.77, "RPBE": -1.63}}, {"step": "2/3 Ru(s) + Si* → 1/3 Ru2Si3(s)", "times": "3", "reaction_energy_eV": {"rev-vdW-DF2": -1.12, "r²SCAN+rVV10": -1.31, "optB88-vdW": -1.09, "RPBE": -1.26}}]}]}, "competing_reactions": {"fastest_steps_of_each_reactant_and_ligand": {"Ru(dmbd)(CO)3*": [{"step": "Ru(dmbd)(CO)3* → Ru(dmbd)(CO)2* + CO*", "values": "as above"}, {"step": "Ru(dmbd)(CO)3* → Ru(dmbd)(CO)3(g)", "rev-vdW-DF2": [0.8, 0.8, 9.4, 10.8, 11.8], "r²SCAN+rVV10": [1.0, 1.0, 7.3, 9.1, 10.3], "optB88-vdW": [0.89, 0.89, 8.5, 10.1, 11.1], "RPBE": [-0.55, 0.0, 13.0, 13.1, 13.1], "log10_prefactor": 17.9}, {"step": "Ru(dmbd)(CO)3* → Ru(CO)3* + dmbd*", "note": "Its top isn't a converged saddle, but is held where a learned potential's was.", "rev-vdW-DF2": [-1.8, 0.61, 5.1, 6.3, 7.1], "r²SCAN+rVV10": [-1.83, 0.54, 5.8, 6.9, 7.6], "optB88-vdW": [-1.61, 0.56, 5.7, 6.7, 7.5], "RPBE": [-0.85, 0.79, 3.2, 4.7, 5.7], "log10_prefactor": 11.7}], "SiH2Cl2*": [{"step": "SiH2Cl2* → SiHCl2* + H*, with no saddle by assumption", "values": "as above"}, {"step": "SiH2Cl2* → SiHCl2* + H*", "rev-vdW-DF2": [-0.05, 0.29, 10.8, 11.3, 11.6], "r²SCAN+rVV10": [0.0, 0.39, 9.8, 10.4, 10.9], "optB88-vdW": [-0.08, 0.28, 10.8, 11.3, 11.7], "RPBE": [-0.04, 10.4, 10.9, 11.3], "bonds_at_the_saddle": "Si–H 3.25 Å", "log10_prefactor": 13.8}, {"step": "SiH2Cl2* → SiH2Cl* + Cl*", "rev-vdW-DF2": [0.29, 0.94, 2.9, 4.7, 5.9], "r²SCAN+rVV10": [0.38, 1.03, 1.9, 3.8, 5.2], "optB88-vdW": [0.24, 0.88, 3.5, 5.2, 6.3], "RPBE": [0.38, 1.0, 2.2, 4.1, 5.4], "bonds_at_the_saddle": "Si–Cl 2.88 Å", "log10_prefactor": 12.9}, {"step": "SiH2Cl2* → SiH2Cl2(g)", "rev-vdW-DF2": [1.69, 1.69, -1.0, 2.0, 4.2], "r²SCAN+rVV10": [1.89, 1.89, -3.2, 0.2, 2.6], "optB88-vdW": [1.51, 1.51, 0.8, 3.6, 5.5], "RPBE": [0.79, 0.79, 8.6, 10.0, 10.9], "log10_prefactor": 16.9}], "dmbd*": [{"step": "dmbd* → CH3C(CH2)C(CH2)CH2* + H*", "rev-vdW-DF2": [0.6, 0.89, 5.4, 6.7, 7.7], "r²SCAN+rVV10": [0.63, 0.95, 4.7, 6.2, 7.3], "optB88-vdW": [0.6, 0.88, 5.5, 6.9, 7.8], "RPBE": [0.74, 0.92, 5.1, 6.5, 7.5], "bonds_at_the_saddle": "C–H 1.70 Å", "log10_prefactor": 14.6}, {"step": "dmbd* → dmbd(g)", "rev-vdW-DF2": [1.52, 1.52, 3.4, 6.0, 7.9], "r²SCAN+rVV10": [1.63, 1.63, 2.1, 5.0, 7.0], "optB88-vdW": [1.41, 1.41, 4.5, 6.9, 8.7], "RPBE": [-0.1, 0.0, 13.0, 13.1, 13.1], "log10_prefactor": 19.4}, {"step": "dmbd* → CH3C(CH)C(CH2)CH3* + H*", "rev-vdW-DF2": [0.41, 1.22, 1.5, 3.5, 4.9], "r²SCAN+rVV10": [0.42, 1.27, 1.0, 3.1, 4.5], "optB88-vdW": [0.44, 1.29, 0.7, 2.9, 4.4], "RPBE": [0.47, 1.36, 0.0, 2.3, 3.9], "bonds_at_the_saddle": "C–H 1.78 Å", "log10_prefactor": 14.2}], "CO*": [{"step": "CO* → CO(g)", "values": "as above"}, {"step": "CO* → C* + O*", "rev-vdW-DF2": [0.97, 2.82, -17.4, -12.3, -8.6], "r²SCAN+rVV10": [0.8, 2.87, -17.9, -12.6, -9.0], "optB88-vdW": [0.95, 2.78, -16.9, -11.9, -8.3], "RPBE": [1.68, 3.33, -22.9, -16.8, -12.5], "bonds_at_the_saddle": "C–O 1.84 Å", "log10_prefactor": 12.5}]}, "the_precursor_alone": {"about": "One dose and purge of the precursor on the clean face at 400 °C, in rev-vdW-DF2's simulation.", "gases_given_off_less_taken_up_per_nm2": {"CO(g)": 8.4, "H2(g)": 4.4, "Ru(dmbd)(CO)3(g)": -2.8, "C2H2(g)": 0.23, "CH3CCH(g)": 0.049}, "left_on_each_nm2": {"CH2CC*": 1.9, "Ru(CH3C(CH)C(CH2)CH3)*": 1.2, "Ru(CH3C(CH2)C(CH2)CH2)*": 0.45, "C2*": 0.3}, "one_of_its_routes": "Ru(dmbd)(CO)3(g) → Ru(CH3C(CH)C(CH2)CH3)* + 3 CO(g) + 1/2 H2(g)", "steps": [{"step": "Ru(dmbd)(CO)3(g) → Ru(dmbd)(CO)3*", "values": "as above"}, {"step": "Ru(dmbd)(CO)3* → Ru(dmbd)(CO)2* + CO*", "values": "as above"}, {"step": "Ru(dmbd)(CO)2* → Ru(dmbd)(CO)* + CO*", "values": "as above"}, {"step": "Ru(dmbd)(CO)* → Ru(dmbd)* + CO*", "values": "as above"}, {"step": "Ru(dmbd)* → Ru(CH3C(CH)C(CH2)CH3)* + H*", "values": "as above"}, {"step": "CO* → CO(g)", "times": "3", "values": "as above"}, {"step": "2 H* → H2*", "times": "1/2", "values": "as above"}, {"step": "H2* → H2(g)", "times": "1/2", "values": "as above"}]}, "by_thermodynamics": {"about": "Each reactant's most favourable overall reaction by itself or with the film, whatever its rate, among the calculated solids and this network's gases, by rev-vdW-DF2's free energy at 300 °C.", "Ru(dmbd)(CO)3": {"reaction": "3/2 RuSi(s) + Ru(dmbd)(CO)3(g) → 3/2 SiO2(s) + 5/2 Ru(s) + 13/2 C(s) + 5/2 CH4(g)", "electronic energy, and free energy at 200, 300 and 400 °C with each gas at 1 bar, in eV": {"rev-vdW-DF2": [-8.8, -8.98, -9.01, -9.02], "r²SCAN+rVV10": [-9.41, -9.59, -9.62, -9.63], "optB88-vdW": [-9.35, -9.54, -9.56, -9.57], "RPBE": [-6.71, -6.89, -6.92, -6.93]}, "agreement": "The functionals agree on the sign at 300 °C, where they differ by up to 2.70 eV, or 31% of its mean size."}, "SiH2Cl2": {"reaction": "RuSi(s) + SiH2Cl2(g) → 1/2 Ru2Si3(s) + 1/2 SiCl4(g) + H2(g)", "electronic energy, and free energy at 200, 300 and 400 °C with each gas at 1 bar, in eV": {"rev-vdW-DF2": [-0.4, -0.57, -0.59, -0.62], "r²SCAN+rVV10": [-0.5, -0.53, -0.56], "optB88-vdW": [-0.39, -0.56, -0.59, -0.62], "RPBE": [-0.23, -0.4, -0.43, -0.46]}}}, "decomposition_in_the_gas": {"method": "Single points in Gaussian bases in our DFT code, on PBE0-D3(BJ) structures, for the single steps that a search with the learned potential OrbMol-v2 found likeliest. Saddles have transition-state theory's rates, and bonds that break without one a ceiling, from rejoining at every collision. The rates are for 10 Pa of the vapour in 100 Pa of N2, and are forward ones alone, so less is lost where the products rejoin. Surfaces, chains and routes of several steps aren't counted, and can be far faster. Against 5 measured rates of silanes' and aluminium alkyls' eliminations at high pressure, the rates were off by a mean factor of 18.1 in ωB97M-V, 19.8 in PBE0-D3(BJ) and 86.0 in r²SCAN-D4. As free-energy barriers, in ωB97M-V, 8 differences between them of over 0.2 eV (0.68 on average) were 29% off, and 100% had the right sign. So ωB97M-V missed our pass mark (tenfold, with differences under 50% off and 85% right in sign). No transition metal's rate was checked, nor the slowing at low pressure. These rates aren't in the simulation.", "Ru(dmbd)(CO)3": {"fastest_at_400_°C": "Ru(dmbd)(CO)3 → Ru(dmbd)(CO)2 + CO", "log10 of a ceiling on the calculated channels' forward rate per second at 200, 300 and 400 °C": {"ωB97M-V": [0.7, 3.8, 5.8], "PBE0-D3(BJ)": [-1.4, 2.1, 4.5], "r²SCAN-D4": [-1.9, 1.7, 4.2], "ωB97M(2)": [-1.0, 2.4, 4.8], "CCSD(T)": [0.2, 3.4, 5.5]}}, "SiH2Cl2": {"fastest_at_400_°C": "SiH2Cl2 → SiHCl + HCl", "log10 of the calculated channels' forward rate per second at 200, 300 and 400 °C": {"ωB97M-V": [-18.9, -13.3, -9.4], "PBE0-D3(BJ)": [-17.4, -12.1, -8.4], "r²SCAN-D4": [-18.2, -12.7, -8.9], "ωB97M(2)": [-19.7, -14.0, -10.0], "CCSD(T)": [-19.3, -13.6, -9.7]}}}}, "simulated_growth": {"about": "Simulated every 25 °C. Growth is the metal's atoms a nm² in the last cycle, and counts from 0.15. It's unlimited, as in chemical vapour deposition, if it's over 30 or if a dose of the precursor by itself still deposits over a quarter as much after 200 to 1,900 s of it, on the shared steps, which lack any traps or routes that this cycle's add. That deposit may then still be changing, by tenfold or more. What one reactant deposits otherwise is named at about that share, and etching is a net loss of the metal. Such rates assume an endless supply of gas. Self-limited growth needn't be saturated, since the cycle may clear the residues that stop a reactant by itself. A window is where growth is self-limited, the metal's share of the deposit is within 9 at.% of the film's, the precursor doesn't go on depositing with its residues, and no foreign solid is named. One is named only if it's favoured at the end of every dose (in unlimited growth, of the precursor's), among the elements and the incomplete set of compounds, nearly all binary, that were calculated. The face also has to hold over one atom a nm² of each of its foreign elements, even if only in whole ligands, so a solid may be favoured within a window too. Of several, the one that gains most for each of its atoms is named, though another may be more stable. Here the precursor by itself gets up to 2,900 s, which end in up to 600 doses of 2 s. All four functionals put every checked deposition from a halide, a carbonyl or RuO4 too far uphill, by about half of its enthalpy's mean size, so a lack of growth, or etching, may be false even where they agree.", "doubt": "Any metal from the precursor by itself grows at this compound face's rates, though it would soon cover the face, so such growth may be false. The precursor's carbon has no sink in the model's main runs, so any that stays shuts the face, and limits the growth by assumption. A lack of deposition by the precursor alone, or a window's upper end, is therefore no sign that it's stable. In the other limit, if its carbon can also become graphite with no barrier, which may be too easy, the precursor alone first goes on depositing at 375 °C in rev-vdW-DF2. Only bare C atoms and chains become graphite, so any other fragments can jam the face, and delay that by over 100 K. ", "rev-vdW-DF2": {"outcomes": {"50 to 100 °C": "no growth of RuSi", "125 °C": "no growth of RuSi, with solid SiC favoured", "150 to 325 °C": "no growth of RuSi, with solid C favoured", "350 °C": "self-limited growth, off the film's composition, with solid SiC favoured", "375 to 425 °C": "self-limited growth, off the film's composition, with solid C favoured", "450 to 475 °C": "self-limited growth, off the film's composition", "500 °C": "self-limited growth, off the film's composition; the precursor by itself deposits more if its residues can form RuC (which is unstable to its elements at 300 °C, and so stands for an impure film)", "525 to 650 °C": "unlimited growth, off the film's composition, with solid C favoured; the precursor by itself deposits more if its residues can form RuC (which is unstable to its elements at 300 °C, and so stands for an impure film)"}, "°C": [100, 150, 200, 250, 300, 350, 400], "Ru in a cycle": [0, 0, 0, 0, 0.026, 0.28, 1.8], "Si in a cycle": [0, 0, 0, 0, 0.038, 0.41, 2.7], "Ru from the precursor alone, with no sink for its carbon": [0, 0, 0, 0, 0, 0, 0], "Ru from the precursor alone, if its residues can form solids, and its carbon graphite, with no barrier": [0, 0, 0, 0, 0, 0.0092, 1.0], "C left in broken ligands by its first dose": [0.0064, 3.1, 16, 16, 16, 16, 16], "at_325_°C_where_the_cycles_give_no_growth": {"left_on_each_nm2": {"Si*": 13, "Ru(CH3C(CH)C(CH2)CH3)*": 1.7, "Ru(CH3C(CH2)C(CH2)CH2)*": 0.91}, "most_limiting_step": "Ru(CH3C(CH)C(CH2)CH3)* → Ru* + CH3C(CH)C(CH2)CH3*, in the dose and purge of SiH2Cl2. Its barrier on the bare face is 1.76 eV. Made ten times faster both ways, it raises the growth a few cycles later from 0.098 to 0.56, the most of 26 tried that pile up no residue. Over the last 20 of 200 more cycles the mean growth is 0.56 with that haste, and 0.098 without. It makes a bare adatom, which real growth may not need."}}, "r²SCAN+rVV10": {"outcomes": {"50 to 125 °C": "no growth of RuSi", "150 to 200 °C": "no growth of RuSi, with solid SiC favoured", "225 °C": "no growth of RuSi, with solid C favoured", "250 to 325 °C": "no growth of RuSi, with solid SiC favoured", "350 to 400 °C": "self-limited growth, off the film's composition, with solid SiC favoured", "425 °C": "self-limited growth, off the film's composition, with solid SiC favoured; the precursor by itself deposits more if its residues can form RuC (which is unstable to its elements at 300 °C, and so stands for an impure film)", "450 to 650 °C": "unlimited growth, off the film's composition, with solid C favoured; the precursor by itself deposits more if its residues can form RuC (which is unstable to its elements at 300 °C, and so stands for an impure film)"}, "°C": [100, 150, 200, 250, 300, 350, 400], "Ru in a cycle": [0, 0, 0, 0, 0.021, 0.24, 1.6], "Si in a cycle": [0.0055, 0, 0, 0, 0.032, 0.36, 2.5], "Ru from the precursor alone, with no sink for its carbon": [0, 0, 0, 0, 0, 0, 0], "Ru from the precursor alone, if its residues can form solids, and its carbon graphite, with no barrier": [0, 0, 0, 0, 0, 0.021, 0.84], "C left in broken ligands by its first dose": [0, 0.63, 11, 16, 16, 16, 16], "at_325_°C_where_the_cycles_give_no_growth": {"left_on_each_nm2": {"Si*": 13, "Ru(CH3C(CH)C(CH2)CH3)*": 1.8, "Ru(CH3C(CH2)C(CH2)CH2)*": 0.79}, "most_limiting_step": "Ru(CH3C(CH)C(CH2)CH3)* → Ru* + CH3C(CH)C(CH2)CH3*, in the dose and purge of SiH2Cl2. Its barrier on the bare face is 1.77 eV. Made ten times faster both ways, it raises the growth a few cycles later from 0.085 to 0.42, the most of 27 tried that pile up no residue. Over the last 20 of 200 more cycles the mean growth is 0.42 with that haste, and 0.085 without. It makes a bare adatom, which real growth may not need."}}, "optB88-vdW": {"outcomes": {"50 to 75 °C": "no growth of RuSi", "100 °C": "no growth of RuSi, with solid SiC favoured", "125 to 250 °C": "no growth of RuSi, with solid C favoured", "275 °C": "self-limited growth, off the film's composition, with solid C favoured", "300 to 325 °C": "self-limited growth, off the film's composition, with solid SiC favoured", "350 °C": "self-limited growth, off the film's composition, with solid C favoured", "375 to 650 °C": "self-limited growth, off the film's composition"}, "°C": [100, 150, 200, 250, 300, 350, 400], "Ru in a cycle": [0, 0, 0, 0.062, 0.57, 2.4, 3.2], "Si in a cycle": [0, 0, 0, 0.094, 0.85, 3.6, 4.8], "Ru from the precursor alone, with no sink for its carbon": [0, 0, 0, 0, 0, 0, 0], "Ru from the precursor alone, if its residues can form solids, and its carbon graphite, with no barrier": [0, 0, 0, 0, 0, 0, 3.2], "C left in broken ligands by its first dose": [0.02, 2.9, 16, 16, 16, 17, 19], "at_250_°C_where_the_cycles_give_no_growth": {"left_on_each_nm2": {"Si*": 12, "Ru(CH3C(CH)C(CH2)CH3)*": 2.0, "Ru(CH3C(CH2)C(CH2)CH2)*": 0.6, "SiCl*": 0.23}, "most_limiting_step": "Ru(CH3C(CH)C(CH2)CH3)* → Ru* + CH3C(CH)C(CH2)CH3*, in the dose and purge of SiH2Cl2. Its barrier on the bare face is 1.56 eV. Made ten times faster both ways, it raises the growth a few cycles later from 0.062 to 0.3, the most of 26 tried that pile up no residue. Over the last 20 of 200 more cycles the mean growth is 0.3 with that haste, and 0.062 without. It makes a bare adatom, which real growth may not need."}}, "RPBE": {"outcomes": {"50 to 650 °C": "no growth of RuSi"}, "°C": [100, 150, 200, 250, 300, 350, 400], "Ru in a cycle": [0, 0, 0, 0, 0, 0, 0], "Si in a cycle": [0, 0, 0, 0, 0, 0, 0], "Ru from the precursor alone, with no sink for its carbon": [0, 0, 0, 0, 0, 0, 0], "Ru from the precursor alone, if its residues can form solids, and its carbon graphite, with no barrier": [0, 0, 0, 0, 0, 0, 0], "C left in broken ligands by its first dose": [0, 0, 0, 0, 0, 0, 0], "at_400_°C_where_the_cycles_give_no_growth": {"left_on_each_nm2": {"Si*": 6.1}, "most_limiting_step": "Ru(dmbd)(CO)3* → Ru(dmbd)(CO)2* + CO*, in the dose and purge of Ru(dmbd)(CO)3. Its barrier on the bare face is 0.19 eV. Made ten times faster both ways, it raises the growth a few cycles later from 4.4e-08 to 2.5e-07, the most of 41 tried that pile up no residue. Over the last 20 of 200 more cycles the mean growth is 4.5e-07 with that haste, and 4.5e-08 without."}}, "rev-vdW-DF2, if every adsorbate crowds every other": {"50 to 100 °C": "no growth of RuSi", "125 to 325 °C": "no growth of RuSi, with solid C favoured", "350 °C": "unlimited growth, off the film's composition, with solid C favoured", "375 °C": "unlimited growth, off the film's composition, with solid C favoured; the precursor by itself deposits more if its residues can form RuC (which is unstable to its elements at 300 °C, and so stands for an impure film)", "400 to 425 °C": "unlimited growth, off the film's composition, with solid C favoured", "450 °C": "unlimited growth, off the film's composition; the precursor by itself deposits more if its residues can form RuC (which is unstable to its elements at 300 °C, and so stands for an impure film)", "475 °C": "no growth of RuSi; the precursor by itself deposits more if its residues can form RuC (which is unstable to its elements at 300 °C, and so stands for an impure film)", "500 to 525 °C": "no growth of RuSi", "550 to 650 °C": "no growth of RuSi; the precursor by itself deposits more if its residues can form RuC (which is unstable to its elements at 300 °C, and so stands for an impure film)"}, "rev-vdW-DF2, if a metal atom can join or leave the film with one halogen, as at a kink": {"50 to 100 °C": "no growth of RuSi", "125 °C": "no growth of RuSi, with solid SiC favoured", "150 to 325 °C": "no growth of RuSi, with solid C favoured", "350 °C": "self-limited growth, off the film's composition, with solid SiC favoured", "375 to 425 °C": "self-limited growth, off the film's composition, with solid C favoured", "450 to 475 °C": "self-limited growth, off the film's composition", "500 °C": "self-limited growth, off the film's composition; the precursor by itself deposits more if its residues can form RuC (which is unstable to its elements at 300 °C, and so stands for an impure film)", "525 to 650 °C": "unlimited growth, off the film's composition, with solid C favoured; the precursor by itself deposits more if its residues can form RuC (which is unstable to its elements at 300 °C, and so stands for an impure film)"}}, "one_simulated_cycle": {"about": "Cycle 6 of rev-vdW-DF2's simulation at 375 °C, on each nm². Only the largest amounts are given.", "doses": [{"dose": "Ru(dmbd)(CO)3", "gases_given_off_less_taken_up": {"CO(g)": 2.5, "H2(g)": 1.2, "Ru(dmbd)(CO)3(g)": -0.82, "C2H2(g)": 0.096, "CH3CCH(g)": 0.011}, "left_after_its_purge": {"Si*": 12, "Ru(CH3C(CH)C(CH2)CH3)*": 1.7, "CH2CC*": 1.0, "Ru(CH3C(CH2)C(CH2)CH2)*": 0.47}, "change_in_solids": {"Ru2Si3(s)": 0.21}}, {"dose": "SiH2Cl2", "gases_given_off_less_taken_up": {"SiH2Cl2(g)": -360000, "H2(g)": 360000, "SiCl2(g)": 360000, "SiHCl3(g)": 2.1, "CH3CCH(g)": 1.3, "HCl(g)": 0.46, "C2H2(g)": 0.15}, "left_after_its_purge": {"Si*": 12, "Ru(CH3C(CH2)C(CH2)CH2)*": 1.0, "Ru(CH3C(CH)C(CH2)CH3)*": 0.81, "C2*": 0.3}, "change_in_solids": {"Ru2Si3(s)": 0.2}}]}, "simulated_window_up_to_400_°C": {"rev-vdW-DF2": "none", "r²SCAN+rVV10": "none", "optB88-vdW": "none", "RPBE": "none", "agreement": "No functional has one.", "rev-vdW-DF2, if every adsorbate crowds every other": "none", "rev-vdW-DF2, if a metal atom can join or leave the film with one halogen, as at a kink": "none", "self-limited growth, without the window's other conditions": {"rev-vdW-DF2": "350 to 400 °C", "r²SCAN+rVV10": "350 to 400 °C", "optB88-vdW": "275 to 400 °C", "RPBE": "none"}}}